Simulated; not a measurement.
{"film": "amorphous Na₂Si₂O₅", "gas": "Ar", "method": "Plane-wave PAW DFT in VASP 6.6.1, at Γ, in fixed periodic cells with one neutral molecule or atom of the gas. The learned potential PET-MAD-S 1.6, with D3, proposed the sites and paths, and chose the optimiser's steps. Any structure here was then relaxed on r²SCAN+rVV10's own forces, with a cutoff of 400 eV and VASP's standard PAW datasets for most non-metals. Those settings also gave the vibrations, and leave multiple bonds such as N₂'s about 1% too long. Energies are single points at those structures, with more accurate datasets and a cutoff of 600 eV, in r²SCAN+rVV10, rev-vdW-DF2, PBE0-D3(BJ) and r²SCAN. The last lacks long-range dispersion, and any of them may prefer another site or path than the first's. Spin is assumed to be absent. Energies have no zero-point or thermal term, unless they say so.", "cells": "The film is modelled by 6 periodic cells, with no surface, which were chosen from 8 for a low energy, a wide gap and few dangling bonds. First the learned potential PET-MAD-S 1.6 quenched them from the melt at a median of about 70 K/ps, with springs to keep hot anions from pairing. r²SCAN, in an earlier build of our DFT code, then aged each by keeping whichever of over 100 local disturbances lowered it, and r²SCAN+rVV10 relaxed it to zero stress. This case tried 5 of them, with their atoms relaxed again in VASP.", "check_against_measurements": "This case has no verdict of its own. r²SCAN+rVV10's medians, with zero-point energy, were compared with measurements by marks that were set beforehand. For He, Ne, H₂, O₂, Ar and N₂ in plain, melt-quenched amorphous SiO₂ they're 0.07 eV from silica glass's heats of solution on average, and five bind too strongly. That passes the mark of 0.1 eV, but is 64% of their mean size, so it shows little more than that they're small. SiO₂ of ordinary density that was built by bond switching does the same.", "known_errors": "These are in r²SCAN+rVV10, with percentages of the values' mean size. A case's cells scatter by 0.12 eV (33%) on average, as a standard deviation, so a median of five is itself rough. In cells of 22 films, nearly all of light elements, eight k-points, relaxing at the final settings, or single points in a second code (our DFT code) each moved the value by at most 0.006 eV (under 2%) on average, as did eight copies of the cell with one molecule, in the learned potential. A harder search from another seed found a site more than 0.05 eV lower in 1 of 30 cells, by 0.38 eV (57% of that one).", "film_alone": {"atoms_in_a_cell": {"Na": 24, "O": 60, "Si": 24}, "density_g_per_cm3": 2.49, "median_gap_at_Γ_eV": {"r²SCAN+rVV10": 4.05, "rev-vdW-DF2": 3.43, "PBE0-D3(BJ)": 6.0, "r²SCAN": 4.17}}, "definitions": "A cell's energy of solution is that of moving one molecule or atom from the vacuum to the lowest site found in that cell, and is negative where it binds. The gas has to stay whole, with no new covalent bond, though it may bind to a metal's ion, and H₂O, NH₃, HF and H₂ to any cation. The potential relaxed it from dozens of starts in each cell, and r²SCAN+rVV10 from the lowest few of those. A real film also has rare sites that cells so small lack, which could hold the first of a gas more tightly. The gas's vibrations are harmonic, with the film held. One whose force constant is negative or under 0.05 eV/Å² is listed as soft, and is raised to that wherever it's used. The film's strain energy is that of its atoms as they stand, with the gas taken away, minus the relaxed film's. Two of the film's atoms count as bonded up to 0.33 Å beyond their covalent radii's sum, but not a metal to a metal, Si or Ge, nor two cations that only share an edge. A bond is listed as broken or made only if their distance also changes by more than 0.5 Å.", "cells_with_a_value": 5, "median_energy_of_solution_eV": {"r²SCAN+rVV10": 0.03, "rev-vdW-DF2": 0.2, "PBE0-D3(BJ)": 0.09, "r²SCAN": 0.26}, "methods_with_dispersion_agree": {"on_the_sign": true, "spread_eV": 0.17}, "r²SCAN+rVV10's_median_with_the_gas's_zero-point_energy_eV": 0.05, "by_cell": {"cell 1": {"energy_above_the_free_gas_eV": {"r²SCAN+rVV10": 0.27, "rev-vdW-DF2": 0.52, "PBE0-D3(BJ)": 0.37, "r²SCAN": 0.51}, "r²SCAN+rVV10": {"zero-point_energy_above_the_free_gas's_eV": 0.02, "gas's_wavenumbers_per_cm": [90, 130, 160], "nearest_contacts_Å": "Ar···Na 2.73, Ar···Na 2.74, Ar···Na 2.80, Ar···Na 2.83, Ar···O 2.85, Ar···O 2.93", "gas's_Bader_charge": -0.02, "from_its_centre_to_the_untouched_film's_nearest_atom_Å": 2.35, "film's_largest_move_Å": "O 0.59", "film's_strain_energy_eV": 0.22, "film's_bonds_changed": "none", "film's_atoms_within_4_Å_of_that_centre": "Na -2.70 0.09 -0.41; Na 2.63 -0.73 -0.18; Na -0.13 2.80 -0.13; Na -0.65 -2.46 1.25; O 0.56 -1.89 -2.06; O -2.04 1.96 0.75; O 0.73 1.12 2.70; O 2.51 0.73 -1.72; O -2.46 -2.21 -0.25; O -0.51 -1.28 3.07; O 1.92 2.67 0.90; O 1.10 -3.30 0.23; Si 2.11 1.77 2.18; O 0.66 2.46 -2.50; Na -2.61 0.50 2.52; Si 1.22 -3.14 -1.43; O 3.10 0.43 1.94; Si 1.79 1.30 -2.97; Si 0.14 0.00 3.71; Na -1.37 -1.80 -3.10"}}, "cell 2": {"energy_above_the_free_gas_eV": {"r²SCAN+rVV10": 0.06, "rev-vdW-DF2": 0.2, "PBE0-D3(BJ)": 0.15, "r²SCAN": 0.31}, "r²SCAN+rVV10": {"zero-point_energy_above_the_free_gas's_eV": 0.02, "gas's_wavenumbers_per_cm": [80, 100, 170], "nearest_contacts_Å": "Ar···Na 2.80, Ar···O 2.80, Ar···Na 2.90, Ar···Na 3.06, Ar···O 3.09, Ar···O 3.14", "gas's_Bader_charge": -0.02, "from_its_centre_to_the_untouched_film's_nearest_atom_Å": 2.63, "film's_largest_move_Å": "O 0.26", "film's_strain_energy_eV": 0.09, "film's_bonds_changed": "none", "film's_atoms_within_4_Å_of_that_centre": "Na -0.77 -1.76 -2.03; O 1.96 -0.41 1.96; Na -0.77 -0.48 2.75; Na 1.61 2.34 -1.13; O -2.51 0.63 -1.69; O -0.16 1.17 -2.91; O 1.43 -1.46 -2.40; O -2.67 -1.69 -0.57; Si -1.48 1.72 -2.28; O -1.23 2.84 -1.04; O -3.11 0.53 0.87; Si 1.99 1.22 2.37; O -1.64 -2.24 1.88; O 2.37 2.10 1.13; Si -3.38 -0.20 -0.59; O 0.55 1.50 3.09; O 3.06 0.86 -2.13; Si -2.68 -2.69 0.79; O 2.65 -2.87 -0.49; Si 2.18 -1.71 2.88"}}, "cell 3": {"energy_above_the_free_gas_eV": {"r²SCAN+rVV10": 0.03, "rev-vdW-DF2": 0.21, "PBE0-D3(BJ)": 0.09, "r²SCAN": 0.26}, "r²SCAN+rVV10": {"zero-point_energy_above_the_free_gas's_eV": 0.02, "gas's_wavenumbers_per_cm": [50, 100, 150], "nearest_contacts_Å": "Ar···Na 2.73, Ar···O 2.88, Ar···O 2.99, Ar···O 3.08, Ar···Si 3.17, Ar···O 3.19", "gas's_Bader_charge": -0.01, "from_its_centre_to_the_untouched_film's_nearest_atom_Å": 2.26, "film's_largest_move_Å": "O 0.51", "film's_strain_energy_eV": 0.09, "film's_bonds_changed": {"broken": {"Na–O": 1}}, "film's_atoms_within_4_Å_of_that_centre": "Na 1.05 -2.12 1.37; O 2.45 -0.81 -1.27; O -2.27 1.74 0.87; O -2.14 1.24 -1.85; Si -2.08 2.29 -0.68; O 0.81 2.01 2.33; O 0.67 -0.60 3.07; O -0.51 -3.22 0.09; O -0.74 3.24 -0.60; Si 2.67 0.42 -2.34; O 2.76 1.83 -1.54; Na -3.05 -0.85 -1.85; Si 1.06 0.90 3.48; O 1.52 0.41 -3.43; Si -3.10 1.07 2.10; O 2.01 -3.32 -0.42; Na -0.37 1.66 -3.57; Si 3.06 -2.28 -1.07; Si 0.49 -3.83 -0.97"}}, "cell 4": {"energy_above_the_free_gas_eV": {"r²SCAN+rVV10": -0.25, "rev-vdW-DF2": -0.16, "PBE0-D3(BJ)": -0.24, "r²SCAN": -0.05}, "r²SCAN+rVV10": {"zero-point_energy_above_the_free_gas's_eV": 0.01, "gas's_wavenumbers_per_cm": [30, 60, 80], "nearest_contacts_Å": "Ar···Na 3.04, Ar···Na 3.08, Ar···Na 3.22, Ar···O 3.22, Ar···O 3.31, Ar···O 3.35", "gas's_Bader_charge": -0.02, "from_its_centre_to_the_untouched_film's_nearest_atom_Å": 3.01, "film's_largest_move_Å": "Na 0.05", "film's_strain_energy_eV": 0.0, "film's_bonds_changed": "none", "film's_atoms_within_4_Å_of_that_centre": "Na -1.57 -2.43 -0.92; Na 0.86 2.02 -2.16; Na 1.01 1.05 2.87; O -0.37 -1.41 -2.87; O 2.03 -0.94 2.44; O -0.26 2.70 1.97; O -2.68 -1.92 0.92; O 0.43 3.47 -0.52; Na -1.95 3.04 0.07; O 2.62 0.53 -2.58; O -0.79 1.07 -3.68; Na 3.85 0.04 -0.82; Si 0.46 3.78 1.04; O 0.41 -3.59 -1.63"}}, "cell 5": {"energy_above_the_free_gas_eV": {"r²SCAN+rVV10": -0.11, "rev-vdW-DF2": 0.03, "PBE0-D3(BJ)": -0.04, "r²SCAN": 0.14}, "r²SCAN+rVV10": {"zero-point_energy_above_the_free_gas's_eV": 0.02, "gas's_wavenumbers_per_cm": [60, 110, 130], "nearest_contacts_Å": "Ar···Na 2.89, Ar···O 2.99, Ar···Na 2.99, Ar···O 3.04, Ar···Na 3.06, Ar···O 3.16", "gas's_Bader_charge": -0.02, "from_its_centre_to_the_untouched_film's_nearest_atom_Å": 2.82, "film's_largest_move_Å": "O 0.14", "film's_strain_energy_eV": 0.04, "film's_bonds_changed": "none", "film's_atoms_within_4_Å_of_that_centre": "Na -0.07 2.87 0.32; O 2.13 -1.66 -1.28; Na 0.28 -2.77 -1.08; O -1.66 0.17 2.55; Na 2.92 0.17 0.90; O -2.97 -0.97 0.47; O 2.17 2.39 0.07; O -2.32 2.19 -0.67; O -1.87 -2.06 -1.73; O 1.01 2.19 -2.28; Si -2.56 -1.06 2.04; O -1.37 1.38 -2.95; Si 2.41 2.19 -1.48; Si -3.17 -1.33 -1.10; O -1.62 -2.35 2.25; O -0.38 2.54 2.66; O 3.22 0.77 -1.70; O -0.30 -1.18 -3.54; Na 0.43 -1.68 3.33; Si -2.70 1.54 -2.12; Si -1.75 1.79 2.83; Si 2.95 -0.76 -2.28; O 2.52 -1.27 2.58; O -3.42 0.09 -1.89"}}}, "run_times": ["r²SCAN+rVV10 relaxation and vibrations of the free gas, in VASP (1 atoms): 98 s on 16 vCPUs (Intel Xeon).", "single points in r²SCAN+rVV10, then rev-vdW-DF2, then r²SCAN, then PBE0-D3(BJ), in VASP, 16 runs (1 to 109 atoms): 177 to 2,340 s each on 16 vCPUs (AMD EPYC, Intel Xeon).", "r²SCAN+rVV10 relaxation of the film alone, in VASP, 12 runs (108 atoms): 309 to 1,468 s each on 16 vCPUs (AMD EPYC, Intel Xeon).", "the search for sites and paths with the learned potential PET-MAD-S 1.6, 5 runs (109 atoms): 3,904 to 9,146 s each on 16 vCPUs (AMD EPYC, Intel Xeon).", "r²SCAN+rVV10 relaxation of the gas at a site, in VASP, 15 runs (109 atoms): 269 to 638 s each on 16 vCPUs (AMD EPYC, Intel Xeon).", "r²SCAN+rVV10 search for the saddle at a top, in VASP, 24 runs (109 atoms): 741 to 6,866 s each on 16 vCPUs (AMD EPYC, Intel Xeon).", "r²SCAN+rVV10 relaxations from both sides of the highest top, in VASP, 5 runs (109 atoms): 2,330 to 3,849 s each on 16 vCPUs (AMD EPYC, Intel Xeon).", "single points in r²SCAN+rVV10, in VASP, 10 runs (108 atoms): 297 to 574 s each on 16 vCPUs (AMD EPYC, Intel Xeon).", "r²SCAN+rVV10 vibrations of the gas in the held film, in VASP, 10 runs (109 atoms): 524 to 1,552 s each on 16 vCPUs (AMD EPYC, Intel Xeon)."]}